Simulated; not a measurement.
{"formula": "MgCd2S3", "space_group": "Cmc2_1", "property": "spontaneous polarisation and its reversal", "method": {"name": "r²SCAN, by the Berry phase along a path from a relaxed non-polar structure, at 0 K", "program": "The DFT code, with our own scripts for that structure, the path, the branch and the barrier", "known_error": "In our tests on 22 ferroelectric phases, the polarisation at 0 K was typically 28% from the one measured at finite temperature and usually too high, by half or more in all five with barriers under 5 meV per atom. At worst it was 6.6 times the measured one in SrBi₂Ta₂O₉ and 3.5 times in Sn₂P₂S₆, or 1.9 and 2.3 times other published values, which we took up only after seeing those misses. No measurement tests the barrier or the field."}, "notes": ["The polarisation is the change from the reference, a non-polar structure halfway to the reversed crystal, on the one branch that the Berry phase follows over 7 points of a path from there to the crystal, which are interpolated and not relaxed. It is the charge that this route carries, and one that moves other atoms, or turns whole molecules, can give another size or the opposite sign.", "The reference was relaxed with its symmetry held, and is given with its own axes, origin and order of sites.", "The shifts of the crystal's sites run from the reference to the crystal, and are measured from the mean of the S atoms.", "The reference is the top of the path. Another route could be easier.", "The ideal field comes from the path's steepest slope of the energy against the polarisation, with the whole crystal turning over at once. Real crystals switch at far lower fields, by moving the walls between domains, if they don't break down first.", "Of five far references that were found, DFT was given only the two that a learned potential, PET-OMat, chose after relaxing each itself. No value here is the potential's.", "Beside a near reference, a far one is taken for the top of the polar well only where a firm path with a low barrier leads to it.", "The remaining notes are on the crystal's structure and ground state.", "The gap in r²SCAN is typically 20 to 30% too narrow, by our tests."], "caution": "Some of these results are doubtful; see the notes after them.", "structure": {"cell": {"a": 12.341, "b": 7.125, "c": 6.669}, "sites": [["Mg", "4a", 0, 0.1645, 0], ["Cd", "8b", 0.1652, 0.3313, 0.4989], ["S", "4a", 0, 0.1559, 0.3675], ["S", "8b", 0.1617, 0.3289, 0.8817]], "relaxed_in": "r²SCAN", "starting_structure": "a calculated one from the Alexandria database"}, "values": {"spontaneous_polarisation_μC_per_cm2": 53.3, "switching_barrier_upper_bound_meV_per_atom": 72.9, "polar_well_depth_upper_bound_meV_per_atom": 72.9, "ideal_switching_field_upper_bound_MV_per_cm": 23.4, "its_components_along_the_axes_μC_per_cm2": {"c": 53.3}, "quanta_between_branches_μC_per_cm2": {"c": 36.4}, "shifts_along_the_polarisation_Å": {"Mg": 0.82, "Cd": 0.81, "S1": -0.06, "S2": 0.03}, "reference_band_gap_eV": 1.88, "reference_energy_above_the_crystal_meV_per_atom": 72.9, "reference_structure": {"space_group": "Cmcm", "cell": {"a": 13.112, "b": 7.58, "c": 5.604}, "sites": [["Mg", "4c", 0, 0.1653, 0.25], ["Cd", "8g", 0.1662, 0.6671, 0.25], ["S", "4c", 0, 0.842, 0.25], ["S", "8g", 0.1625, 0.3293, 0.25]]}}, "ground_state": {"method": "r²SCAN", "program": "dft", "energy_above_hull_meV_per_atom": 8, "magnetic_order": "none"}, "notes_on_the_results": {"notes": ["The path has a gap at every point that was calculated.", "The search went on to far references, which take a large shear, or a shift of over 1.2 Å for some atom or 0.56 Å as a root mean square. Their paths' values are printed only for comparison, since a real crystal may well not switch by so long a route.", "A far one, in space group I4/mmm, lies 66.2 meV per atom above the crystal. Its unrelaxed path's barrier is 157 meV per atom, and it carries 53.3 μC/cm².", "A far one, in space group Immm, lies 64.4 meV per atom above the crystal. Its unrelaxed path's barrier is 385 meV per atom, and it carries 56.0 μC/cm²."]}, "run_times": {"this_property": ["r²SCAN relaxation, 4 runs (12 atoms, 36 k-points): from 9 s (2 steps) to 29 s (11 steps) on 4 vCPUs (AMD EPYC), summing to 70 s.", "r²SCAN relaxation, 3 runs (12 atoms): from 8 s (48 k-points, 3 steps) to 17 s (180 k-points, 2 steps) on 16 vCPUs (AMD EPYC), summing to 41 s.", "r²SCAN single point, 4 runs: from 8 s (6 atoms, 400 k-points) to 19 s (6 atoms, 360 k-points) on 4 vCPUs (AMD EPYC), summing to 60 s.", "r²SCAN single point with band energies, 8 runs: from 5 s (6 atoms, 72 k-points, bands at 4 k-points) to 17 s (12 atoms, 36 k-points, bands at 45 k-points) on 4 vCPUs (AMD EPYC), summing to 76 s.", "r²SCAN single point with band energies (6 atoms, 96 k-points, bands at 301 k-points): 9 s on 16 vCPUs (AMD EPYC).", "r²SCAN single point with Berry-phase polarisation, 18 runs (12 atoms): from 50 s (150 k-points) to 1.7 min (6×6×6 k-mesh) on 4 vCPUs (AMD EPYC), summing to 23 min.", "r²SCAN single point with Berry-phase polarisation, 10 runs (12 atoms, 6×6×6 k-mesh): 46 to 94 s each on 16 vCPUs (AMD EPYC), summing to 11 min.", "The learned potential PET-OMat, screening of polarisation-switching paths (12 atoms, 5 paths): 26 s on 4 vCPUs (AMD EPYC).", "Together these used 5.0 vCPU-hours."]}}